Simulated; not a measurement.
{"formula": "Nb7Co6", "space_group": "R-3m", "property": "a calculation that gave no result", "of": {"calculation": "a search for hops in a learned potential", "settings": {"ion": "Nb", "by": "vacancy"}}, "method": {"name": "a search for hops in a learned potential, for the crystal as relaxed in r²SCAN", "program": "UPET 0.3.1, and the DFT code"}, "notes": ["The remaining notes are on the crystal's structure and ground state.", "r²SCAN puts the magnetic metals Cr, Fe and Co too low in energy beside many of their compounds, so one that has been made can seem unstable, most of all where that element is among its competing phases.", "r²SCAN can give a metal moments that are too large, or that the real one lacks, and can choose the wrong order."], "caution": "The crystal's structure or ground state is in some doubt; see the notes after the results.", "structure": {"cell": {"a": 4.969, "c": 26.212}, "sites": [["Nb", "3a", 0, 0, 0], ["Nb", "6c", 0, 0, 0.1653], ["Nb", "6c", 0, 0, 0.3464], ["Nb", "6c", 0, 0, 0.4505], ["Co", "18h", 0.1626, 0.8374, 0.7452]], "relaxed_in": "r²SCAN", "starting_structure": "a calculated one from the Materials Project"}, "ground_state": {"method": "r²SCAN", "program": "dft", "energy_above_hull_meV_per_atom": 41, "magnetic_order": "antiferromagnetic"}, "notes_on_the_results": {"notes": ["No barrier is given for Nb by vacancies, since the lowest path that was found between Nb's own sites needs a hop of 2.89 Å, while Co's lie 2.53 Å from them, so that a cycle of jumps through those, which isn't tried, may be lower. So DFT had no sound path to calculate. The search ran in the learned potential PET-OMat, in a supercell of 52 atoms that repeats every 9.9 Å, with the crystal's lattice held. The vacancy and its saddles were then relaxed again in a cell of 312 atoms (17.5 Å), whose energies are given. The vacancy is lowest at Nb3. It is 0.17 eV higher at Nb1; 0.45 eV higher when split, with one Nb between two empty sites, Nb4 and Nb4, that lie 2.59 Å apart (that Nb has 8 Nb at 2.94 to 3.35 Å and 12 Co at 3.33 Å); and 1.28 eV higher at Nb2. A plain vacancy at Nb4 isn't stable. Energies are counted from the vacancy's lowest form. The vacancy's lowest hops are one from Nb3 to the split form on Nb4/Nb4, in which 2 atoms move, but not in step, by 2.73 and 1.32 Å, with its saddle at 0.85 eV; one from Nb3 to Nb1, of 2.89 Å, at 0.92 eV; one from Nb3 to Nb3, of 2.95 Å, at 1.32 eV. Of 9 candidate hops, 3 were followed to a saddle. The search dropped 2 of the 9 beforehand, for lying over about 5 eV halfway or for sliding to another resting place. As the potential relaxes them, without DFT, the hops that it followed to a saddle cross the crystal in all three directions at 0.92 eV, which fails a check and may be far off. That figure doesn't count as a value. Every barrier, place, length and energy here, but the perfect crystal's, comes from structures that the learned potential relaxed and DFT didn't. Within one search, any second potential only recalculates the energies, with no atom moved, and its figures aren't given here.", "The remaining notes are on the crystal's structure and ground state.", "In its magnetic order, a distortion strains the crystal by up to 1.7% and shifts atoms by up to 0.01 Å, which is averaged out in the structure that is given."]}, "run_times": {"this_calculation": ["The learned potential PET-OMat, relaxations and nudged elastic bands for a vacancy's hops, then single points of the smaller cell in MACE-MPA-0 (51 atoms, at least 3 paths, minima and saddles relaxed again with 311 atoms): 2.8 min on 16 vCPUs (AMD EPYC)."]}}